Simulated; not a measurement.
{"formula": "Pb2RhF7", "space_group": "P2_1/c", "property": "effective masses", "method": {"name": "r²SCAN without spin–orbit coupling or phonons, as the bare bands' conductivity masses, averaged over each edge's carriers at 300 K", "program": "The DFT code and BoltzTraP2 26.3.1"}, "notes": ["A carrier's mass is the harmonic mean over directions.", "The distance to the next band is the least at one k-point, among the states within 0.1 eV of the edge.", "A density-of-states mass gives the effective density of states at 300 K, and can lie under the conductivity mass where a band isn't parabolic.", "Spin–orbit coupling on its heavy atoms can change the masses markedly.", "Coordinates of k are in the reciprocal axes of the conventional cell.", "The remaining notes are on the crystal's structure and ground state.", "In our tests on compounds of Rh, Ir, Pd, Pt or Au with oxygen or a halogen, the gap in r²SCAN was typically 30 to 50% narrower than HSE06's, which may itself be too wide.", "With spin–orbit coupling a gap in r²SCAN is usually too narrow, so it needn't be nearer the real one than the gap without."], "caution": "Some of these results are doubtful; see the notes after them.", "structure": {"cell": {"a": 5.58, "b": 11.933, "c": 8.768, "beta": 90.79}, "sites": [["Pb", "4e", 0.2164, 0.2074, 0.05], ["Pb", "4e", 0.2335, 0.5544, 0.1527], ["Rh", "4e", 0.3048, 0.6319, 0.6811], ["F", "4e", 0.0064, 0.7218, 0.7184], ["F", "4e", 0.1059, 0.1045, 0.5079], ["F", "4e", 0.116, 0.0093, 0.1815], ["F", "4e", 0.2137, 0.6647, 0.4664], ["F", "4e", 0.3996, 0.0531, 0.8734], ["F", "4e", 0.4139, 0.5992, 0.8939], ["F", "4e", 0.49, 0.2313, 0.3165]], "relaxed_in": "r²SCAN", "starting_structure": "a measured one from the Crystallography Open Database"}, "values": {"electron_mass_mₑ": 2.9, "electron_masses_by_direction_mₑ": {"along b": 2.3, "at 19° from a": 2.7, "at 19° from the normal to the ab plane": 4.2}, "electron_density_of_states_mass_mₑ": 3.4, "effective_density_of_conduction_states_at_300_K_per_cm3": 1.6e+20, "conduction_bottom_at": "zone-boundary point k = (0.5, 0, 0)", "distance_to_the_next_conduction_band_eV": 0.0, "hole_mass_mₑ": 7.3, "hole_masses_by_direction_mₑ": {"along a": 4.5, "along b": 8.9, "along c": 13}, "hole_density_of_states_mass_mₑ": 5.6, "effective_density_of_valence_states_at_300_K_per_cm3": 3.3e+20, "valence_top_at": "zone-boundary point k = (0.5, 0, 0)", "distance_to_the_next_valence_band_eV": 0.0}, "ground_state": {"method": "r²SCAN", "program": "dft", "energy_above_hull_meV_per_atom": 0, "magnetic_order": "none"}, "notes_on_the_results": {"notes": ["The remaining notes are on the crystal's structure and ground state.", "The ground state's band edges weren't searched for again with spin–orbit coupling, so its gap with that may be too wide."], "on_the_method": {"known_error": "We have no test on bands as narrow as its holes', whose masses depend strongly on the functional, and whose real carriers often hop as small polarons."}}, "run_times": {"this_property": ["r²SCAN single point with band energies, 6 runs (40 atoms, 16 k-points): from 18 s (bands at 36 k-points) to 2.1 min (bands at 320 k-points) on 16 vCPUs (AMD EPYC), summing to 7.5 min.", "BoltzTraP2, band interpolation and Boltzmann transport (40 atoms, 20 bands, 541 irreducible k-points): 22 s on 4 vCPUs (AMD EPYC).", "Together these used 2.0 vCPU-hours."]}}